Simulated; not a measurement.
{"formula": "YInSe2", "space_group": "R3m", "property": "electronic permittivity and Born charges", "method": {"name": "HSE06 perturbation theory, with the ions held, on the structure from r²SCAN+rVV10", "program": "dft", "known_error": "In our tests of HSE06 on 19 crystals without moments, the electronic permittivity was typically 2% from the measured one, and at worst 35% too low."}, "notes": ["The indices and the reflectance, at normal incidence, hold well below the gap and above the vibrations, and the polarisability is by Clausius and Mossotti's relation. A single permittivity is a mean over directions, and the single index and the reflectance follow from the mean electronic permittivity. The principal indices are listed lowest first, and the birefringence is their spread.", "Tensors have x along a and y in the plane of a and b, and a Born tensor is that of the atom at its site's listed position, with a row for each direction of the field. An element's sites are numbered in the structure's order.", "The structure's stability wasn't tested in HSE06."], "caution": "Some of these results are doubtful; see the notes after them.", "structure": {"cell": {"a": 4.089, "c": 23.401}, "sites": [["Y", "3a", 0, 0, 0], ["In", "3a", 0, 0, 0.1694], ["Se", "3a", 0, 0, 0.4019], ["Se", "3a", 0, 0, 0.5967]], "relaxed_in": "r²SCAN+rVV10", "starting_structure": "a calculated one from the Alexandria database"}, "values": {"electronic_permittivity": 8.4, "refractive_index": 2.9, "principal_refractive_indices": [2.807, 2.807, 3.07], "birefringence": 0.263, "reflectance_below_the_gap": 0.237, "electronic_polarisability_Å3_per_formula_unit": 19.2, "electronic_permittivity_tensor": [[7.88, 0, 0], [0, 7.88, 0], [0, 0, 9.43]], "born_charges_e": [{"site": "Y", "mean": 3.83, "tensor": [[4.06, 0, 0], [0, 4.06, 0], [0, 0, 3.39]]}, {"site": "In", "mean": 2.42, "tensor": [[1.81, 0, 0], [0, 1.81, 0], [0, 0, 3.62]]}, {"site": "Se1", "mean": -3.12, "tensor": [[-2.88, 0, 0], [0, -2.88, 0], [0, 0, -3.6]]}, {"site": "Se2", "mean": -3.13, "tensor": [[-2.99, 0, 0], [0, -2.99, 0], [0, 0, -3.41]]}]}, "ground_state": {"method": "r²SCAN+rVV10", "program": "dft", "energy_above_hull_meV_per_atom": 54, "magnetic_order": "none"}, "notes_on_the_results": {"notes": ["Those differ slightly, which adds to the error of any difference between the runs, and can by itself fail a check.", "The field's first k-mesh was too coarse, so HSE06's response is from a finer one.", "Where the gap without exact exchange is narrow or closed, as it is here, HSE06's electronic permittivity can be far off.", "The remaining notes are on the crystal's structure and ground state.", "Another structure of this formula, one built by analogy with a form of TlYSe₂, in space group R-3m, lies 20 meV per atom below the crystal.", "At its size, the gap in r²SCAN+rVV10 is typically 20 to 40% too narrow, by our tests, and can be under half the real one."]}, "run_times": {"this_property": ["HSE06 single point (4 atoms, 49 k-points): 8 s on 16 vCPUs (Intel Xeon).", "HSE06 DFPT permittivity and Born charges with their ground state (4 atoms, 49 k-points): 5.2 min on 16 vCPUs (Intel Xeon).", "r²SCAN DFPT permittivity and Born charges with their ground state (4 atoms, 49 k-points): 23 s on 4 vCPUs (AMD EPYC).", "r²SCAN DFPT permittivity and Born charges with their ground state (4 atoms, 196 k-points, further k-points of its own for the field's response): 78 s on 4 vCPUs (Intel Xeon).", "HSE06 DFPT permittivity and Born charges with their ground state (4 atoms, 196 k-points, further k-points of its own for the field's response): 33 s on 32 vCPUs (AMD EPYC).", "Together these used 1.8 vCPU-hours."]}}